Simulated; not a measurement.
{"formula": "Cs6TeI2Br2", "space_group": "C2/m", "property": "Bader charges", "method": {"name": "r²SCAN+rVV10, with Bader's analysis of the density", "program": "our DFT code", "known_error": "In our tests on over 100 crystals, our DFT code's and VASP's mean charges of an element differed by 0.01 e in the median, and by about 0.3 e at most, in perchlorates, where our DFT code's match a calculation with all the electrons."}, "notes": ["A Bader charge is not an oxidation state: in a salt it's usually smaller, and in an alloy it also counts how the atoms share the space.", "Our own script averages the atoms' charges, and gives any maximum of the density on a bond between two like atoms of a non-metal or metalloid to those atoms.", "The values leave out spin–orbit coupling.", "The remaining notes are on the crystal's structure and ground state.", "The gap in r²SCAN+rVV10 is typically 20 to 30% too narrow, by our tests.", "With spin–orbit coupling a gap in r²SCAN+rVV10 is usually too narrow, so it needn't be nearer the real one than the gap without."], "structure": {"cell": {"a": 9.069, "b": 16.132, "c": 9.333, "beta": 109.27}, "sites": [["Cs", "4i", 0.2492, 0, 0.7666], ["Cs", "8j", 0.2312, 0.1755, 0.2176], ["Te", "2a", 0, 0, 0], ["I", "4h", 0, 0.1701, 0.5], ["Br", "4g", 0, 0.3404, 0]], "relaxed_in": "r²SCAN+rVV10", "starting_structure": "a calculated one from the Alexandria database"}, "values": {"mean_charges_e": {"Cs": 0.8, "Te": -1.45, "I": -0.83, "Br": -0.84}, "mean_basin_volumes_Å3": {"Cs": 42.3, "Te": 69.3, "I": 64.3, "Br": 49.0}}, "ground_state": {"method": "r²SCAN+rVV10", "program": "our DFT code", "energy_above_hull_meV_per_atom": 97, "magnetic_order": "none"}, "notes_on_the_results": {"notes": ["The basins leave out 15% of the cell, where the density is under 0.001 electrons per bohr³."]}, "run_times": {"this_property": ["Our DFT code, r²SCAN+rVV10 single point with Bader charges (11 atoms, 4×4×4 k-mesh): 26 s on 16 vCPUs (Intel Xeon)."]}}